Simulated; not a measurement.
{"formula": "Ca2Ge7O16", "space_group": "P-4b2", "property": "surface energy and band edges", "of": {"face": "(2 0 1)", "terminations": ["O, with Ge at 0.55 Å beneath it as cut", "O, with GeO at 0.19 Å, O at 0.40 Å, O at 0.56 Å and GeO at 0.77 Å beneath it as cut"]}, "method": {"name": "r²SCAN on a slab, with HSE06 for the band edges that are marked so", "program": "dft", "known_error": "In our tests on ten faces, ionisation energies were on average 0.4 eV off in HSE06 and 0.8 in r²SCAN, and up to 1.1 and 1.7 too low (MgO), and seven faces' affinities 0.3 and 0.4 eV off on average, and up to 0.9 and 1.2; the surface energy is untested."}, "notes": ["The band edges are the crystal's own, and leave out the face's states in the gap, which either side may hold.", "The cut parts a slightly buckled plane of atoms, and a face that ends in the whole plane can have very different values.", "The cut breaks 7.2 Ge–O (1.75 to 1.92 Å) and 4.8 Ca–O (2.29 to 2.93 Å) bonds per nm², for the two new faces together.", "The slab's two sides differ, so its energy and stress are their means, and any pair of numbers is in the order of the terminations.", "The slab is bare and stoichiometric. A learned potential (PET-OMat) chose its cut and starting positions, from which r²SCAN relaxed it, with its middle held. A reconstruction may have been missed.", "The remaining notes are on the crystal's structure and ground state.", "The gap in r²SCAN is typically 20 to 30% too narrow, by our tests."], "caution": "Some of these results are doubtful; see the notes after them.", "structure": {"cell": {"a": 11.372, "c": 4.651}, "sites": [["Ca", "4g", 0.1648, 0.6648, 0], ["Ge", "2d", 0, 0.5, 0.5], ["Ge", "4g", 0.3664, 0.8664, 0], ["Ge", "8i", 0.0666, 0.1875, 0.4904], ["O", "8i", 0.001, 0.3833, 0.2519], ["O", "8i", 0.0279, 0.2806, 0.7759], ["O", "8i", 0.0678, 0.8598, 0.3387], ["O", "8i", 0.1698, 0.2343, 0.2311]], "relaxed_in": "r²SCAN", "starting_structure": "a measured one from the Crystallography Open Database", "slab": {"atoms": 250, "thickness_A": 18.0, "surface_cell": {"a": 11.37, "b": 14.69, "gamma": 90.0}}}, "values": {"mean_surface_energy_J_per_m2": 1.01, "ionisation_energy_eV": [7.19, 7.49], "electron_affinity_eV": [3.34, 3.64], "ionisation_energy_hse06_eV": [8.02, 8.34], "electron_affinity_hse06_eV": [2.97, 3.28], "filled_surface_states_above_valence_top_eV": 0.57, "empty_surface_states_below_conduction_bottom_eV": 0.28, "mean_tensile_surface_stress_averaged_over_directions_N_per_m": 1.3, "outer_atoms_move_out_from_slab_middle_A": [{"O": -0.01}, {"O": -0.1}]}, "ground_state": {"method": "r²SCAN", "program": "dft", "energy_above_hull_meV_per_atom": 2, "magnetic_order": "none"}, "notes_on_the_results": {"notes": ["Relaxing forms new Ge–O bonds of 1.79 Å in place of severed ones.", "It moves O atoms by up to 1.0 Å, so the values are of a face that has rearranged, and may no longer end as it was cut.", "The surface stress isn't converged with thickness: a thinner slab gives 1.9 N/m."]}, "run_times": {"this_property": ["The learned potential PET-OMat, first guess at the structure, which DFT may not use (50 atoms): 13 s on 4 vCPUs (Intel Xeon).", "The learned potential PET-OMat, screening and relaxations of candidate slabs, 4 runs: from 3.4 min (at most 128 atoms, 1 face) to 10 min (at most 200 atoms, 7 faces) on 16 vCPUs, summing to 23 min.", "r²SCAN single point, 14 runs: from 15 s (100 atoms, 3 k-points, cell with vacuum) to 21 min (250 atoms, 20 k-points, cell with vacuum) on 16 vCPUs, summing to 48 min.", "r²SCAN single point, 4 runs (50 atoms): from 43 s (6 k-points, cell with vacuum) to 74 s (30 k-points) on 4 vCPUs, summing to 4.2 min.", "r²SCAN relaxation in a fixed cell (150 atoms, 4 k-points, cell with vacuum, 5 steps): 7 s on one H100 GPU.", "r²SCAN relaxation in a fixed cell, 5 runs (cell with vacuum): from 33 s (50 atoms, 8 k-points, 6 steps) to 4.7 min (250 atoms, 4 k-points, 6 steps) on 16 vCPUs (AMD EPYC), summing to 9.3 min.", "r²SCAN single point with band energies, 3 runs (cell with vacuum): from 3.1 min (100 atoms, 10 k-points, bands at 22 k-points) to 8.9 min (250 atoms, 4 k-points, bands at 12 k-points) on 16 vCPUs (AMD EPYC), summing to 16 min.", "r²SCAN single point with band energies, 2 runs (50 atoms, bands at 1 k-point): 31 s (8 k-points) and 39 s (12 k-points) on 4 vCPUs (AMD EPYC).", "HSE06 single point with band energies (50 atoms, 8 k-points, bands at 1 k-point): 95 s on 16 vCPUs (AMD EPYC).", "HSE06 single point (150 atoms, 2 k-points, cell with vacuum): 2.3 h on 32 vCPUs (Intel Xeon).", "HSE06 single point, 2 runs (cell with vacuum): 10 min (50 atoms, 6 k-points) and 51 min (100 atoms, 3 k-points) on 16 vCPUs (AMD EPYC).", "Together these used 115 vCPU-hours and 7 s of an H100.", "These runs were for 4 cuts of its faces together."]}}